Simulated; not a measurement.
{"formula": "CuU2Si2O10(OH)2·6H2O", "space_group": "P-1", "property": "magnetic ground state among collinear orders", "method": {"name": "r²SCAN+U (U = 3 eV on Cu)", "program": "dft", "known_error": "It can choose the wrong order, or give one to a crystal that really has none, and on three antiferromagnets of divalent Cu in our tests, r²SCAN with a U made the strongest coupling 1.3 to 1.9 times the measured one."}, "notes": ["The moments are spins alone, and a site's is that within a sphere whose radius is about 0.4 of its atom's shortest bond.", "The values with spin–orbit coupling rest on a further run, with no atom moved and the spins started along c. All the others leave it out.", "In our tests on ten oxides and oxychlorides of divalent Cu, the gap in r²SCAN with a U missed measured ones by 0.4 eV on average, and was from 1.0 too narrow to 0.4 too wide.", "With spin–orbit coupling a gap in r²SCAN+U is usually too narrow, so it needn't be nearer the real one than the gap without."], "caution": "Some of these results are doubtful; see the notes after them.", "structure": {"cell": {"a": 6.641, "b": 7.055, "c": 9.301, "alpha": 69.74, "beta": 70.8, "gamma": 88.79}, "sites": [["Cu", "1a", 0, 0, 0], ["U", "2i", 0.3585, 0.2439, 0.5229], ["H", "2i", 0.0382, 0.7142, 0.8859], ["H", "2i", 0.121, 0.9137, 0.2441], ["H", "2i", 0.2125, 0.7095, 0.9708], ["H", "2i", 0.1742, 0.3408, 0.2471], ["H", "2i", 0.3008, 0.875, 0.0994], ["H", "2i", 0.4055, 0.2062, 0.0235], ["H", "2i", 0.4737, 0.5981, 0.1276], ["Si", "2i", 0.1406, 0.7373, 0.5512], ["O", "2i", 0.0009, 0.2127, 0.5667], ["O", "2i", 0.0667, 0.7387, 0.9767], ["O", "2i", 0.0237, 0.3274, 0.2585], ["O", "2i", 0.1999, 0.976, 0.1228], ["O", "2i", 0.3032, 0.5661, 0.5273], ["O", "2i", 0.3129, 0.922, 0.516], ["O", "2i", 0.2987, 0.1437, 0.7414], ["O", "2i", 0.413, 0.3496, 0.3029], ["O", "2i", 0.4558, 0.7133, 0.039]], "relaxed_in": "r²SCAN+U (U = 3 eV on Cu)", "starting_structure": "a calculated one from the Open Quantum Materials Database"}, "values": {"magnetic_order": "ferromagnetic", "kind_of_order_is_decided_in_this_method": false, "net_moment_μB_per_formula_unit": 1.0, "magnetisation_T": 0.03, "site_moments_μB": {"Cu": 0.77}, "with_spin_orbit": {"sizes_of_spin_moments_μB": {"Cu": 0.76}, "net_spin_moment_μB_per_formula_unit": 1.0}, "without_it_on_the_same_k_points": {"sizes_of_spin_moments_μB": {"Cu": 0.77}, "net_spin_moment_μB_per_formula_unit": 1.0}, "list_of_orders": [{"order": "spins opposed in none of the Cu–Cu pairs at 6.64 Å, all at 7.05 Å and none at 9.30 Å", "energy_meV_per_magnetic_atom": -0.2}, {"order": "spins opposed in all of the Cu–Cu pairs at 6.64 Å, all at 7.05 Å and all at 9.30 Å", "energy_meV_per_magnetic_atom": -0.1}, {"order": "spins opposed in all of the Cu–Cu pairs at 6.64 Å, all at 7.05 Å and none at 9.30 Å", "energy_meV_per_magnetic_atom": -0.1}, {"order": "spins opposed in none of the Cu–Cu pairs at 6.64 Å, all at 7.05 Å and all at 9.30 Å", "energy_meV_per_magnetic_atom": -0.1}, {"order": "parallel spins", "energy_meV_per_magnetic_atom": 0}]}, "ground_state": {"method": "r²SCAN+U", "program": "dft", "energy_above_hull_meV_per_atom": 3}, "notes_on_the_results": {"notes": ["By their coarse meshes of k-points, the list's energies can be several meV off.", "The lowest orders that were compared lie within 1 meV per magnetic atom of each other, so in this method the crystal would order only below about 10 K, if at all, unless other pairs of spins couple more strongly.", "The magnetic order is undecided, since the lowest states are too close to rank with confidence. One of them has opposed spins and no net moment, and the values are for another.", "No state is clearly lower than this one, of those found from nine collinear starts. The list's distances and energies, per Cu, are from rougher runs with fewer k-points, on the structure relaxed from parallel spins. With the full k-points, and relaxed only where that promised a gain, the best other state lies 0.1 meV per Cu lower. That is so slight that parallel spins are shown by convention. The list leaves out further states, from −0.1 up.", "The electrons with a U may settle in several states, and this is the lowest that a search found in this cell."]}}